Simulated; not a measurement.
{"formula": "WNi4Pd3", "space_group": "I4/mmm", "property": "Bader charges", "method": {"name": "r²SCAN, with Bader's analysis of the density", "program": "our DFT code", "known_error": "In our tests on over 100 crystals, our DFT code's and VASP's mean charges of an element differed by 0.01 e in the median, and by about 0.3 e at most, in perchlorates, where our DFT code's match a calculation with all the electrons."}, "notes": ["Sites are numbered by element in the order of the structure's list, and are given only where an element's atoms differ by 0.05 e or more.", "A Bader charge is not an oxidation state: in a salt it's usually smaller, and in an alloy it also counts how the atoms share the space.", "Our own script averages the atoms' charges, and gives any maximum of the density on a bond between two like atoms of a non-metal or metalloid to those atoms.", "Electrons between the atoms, as in an electride, count as an atom's unless the density has a maximum there.", "The values leave out spin–orbit coupling."], "structure": {"cell": {"a": 3.811, "c": 14.037}, "sites": [["W", "2a", 0, 0, 0], ["Ni", "8g", 0, 0.5, 0.1203], ["Pd", "2b", 0, 0, 0.5], ["Pd", "4e", 0, 0, 0.2521]], "relaxed_in": "r²SCAN", "starting_structure": "a calculated one from the Alexandria database"}, "values": {"mean_charges_e": {"W": 0.94, "Ni": 0.02, "Pd": -0.34}, "charges_of_unlike_sites_e": {"Pd1": -0.51, "Pd2": -0.26}, "mean_basin_volumes_Å3": {"W": 13.6, "Ni": 10.9, "Pd": 14.9}}, "ground_state": {"method": "r²SCAN", "program": "our DFT code", "energy_above_hull_meV_per_atom": 102, "magnetic_order": "none"}, "run_times": {"this_property": ["Our DFT code, r²SCAN single point with Bader charges (8 atoms, 972 k-points): 18 s on 4 vCPUs (AMD EPYC)."]}}